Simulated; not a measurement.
{"formula": "MgCuP", "space_group": "P4/nmm", "property": "relaxed structure and formation energy", "method": {"name": "r²SCAN", "program": "dft", "known_error": "On compounds other than oxides and halides in our tests, it missed measured formation enthalpies by 0.06 eV per atom and volumes by 1.6% on average. Its competing phases and elements may have used any of our builds. Put on one zero, their energies agreed within 0.13 meV per atom in nine of ten, but about one magnetic run in fifty ended in another state."}, "notes": ["A learned potential took the relaxation's first steps, and DFT finished it. No distortion of lower symmetry was looked for, except any that an order of spins or orbitals brings, so the crystal may be unstable against one.", "The hull is built from a list of measured and predicted phases of these elements, in the same method. Most of those were relaxed by a learned potential and then loosely by DFT, which in a few left the potential's cell as it was.", "In our tests the cohesive energies of 22 transition metals missed by 0.4 eV per atom on average, and a compound carries its elements' errors in proportion.", "The formation energy is relative to hcp Mg, fcc Cu and black P (measured enthalpies usually start from red P or else from white P, which lies higher)."], "caution": "Some of these results are doubtful; see the notes after them.", "structure": {"origin_choice": 2, "cell": {"a": 3.827, "c": 6.128}, "sites": [["Mg", "2c", 0.25, 0.25, 0.3325], ["Cu", "2a", 0.75, 0.25, 0], ["P", "2c", 0.25, 0.25, 0.7529]], "relaxed_in": "r²SCAN", "before_relaxation": {"source": "a calculated one from the Alexandria database", "space_group": "P4/nmm", "origin_choice": 2, "cell": {"a": 3.854, "c": 6.163}, "sites": [["Mg", "2c", 0.25, 0.25, 0.3329], ["Cu", "2a", 0.75, 0.25, 0], ["P", "2c", 0.25, 0.25, 0.7518]]}}, "values": {"formation_energy_eV_per_atom": -0.492, "energy_above_hull_meV_per_atom": 19, "cohesive_energy_eV_per_atom": 3.49, "band_gap_eV": 0.43, "gap_is_direct": false, "least_direct_gap_eV": 0.9, "density_g_per_cm3": 4.4, "volume_Å3_per_atom": 14.96, "magnetic_order": "none", "dimensions_of_bonding": 3, "is_polar": false, "nearest_neighbours_Å": {"Cu–P": 2.44, "Mg–P": 2.58}, "neighbours": {"Mg": "5 P (1 at 2.58 and 4 at 2.76 Å) and 4 Cu at 2.80 Å", "Cu": "4 P at 2.44 Å, 4 Cu at 2.71 Å and 4 Mg at 2.80 Å [CuP₄ tetrahedron, angles 103 to 113°]", "P": "4 Cu at 2.44 Å and 5 Mg (1 at 2.58 and 4 at 2.76 Å)"}, "shortest_distances_of_other_pairs_Å": {"Mg–Mg": 3.4}, "lowest_mixture_of_other_formulas": [{"formula": "Mg3P2", "space_group": "Ia-3", "share_of_atoms": 0.556, "formation_energy_eV_per_atom": -0.824, "structure_is_from": "the Materials Project"}, {"formula": "Cu2P", "space_group": "Fm-3m", "share_of_atoms": 0.333, "formation_energy_eV_per_atom": -0.123, "structure_is_from": "Alexandria"}, {"formula": "Cu", "share_of_atoms": 0.111}], "energy_above_that_mixture_meV_per_atom": 7}, "notes_on_the_results": {"notes": ["With a gap as narrow as this crystal's, r²SCAN can put the wrong valley lowest, as it does in Ge.", "Through its 5 P, Mg shares edges with 8 Mg and 4 Cu, and corners with 4 Mg (Mg–P–Mg 158°) and 12 Cu. Through its 4 P, Cu shares edges with 4 Mg and 4 Cu, and corners with 12 Mg and 4 Cu (Cu–P–Cu 103°).", "The crystal lies 19 meV per atom above another structure of this formula, one from the Materials Project in space group Pnma. That structure has a formation energy of −0.511 eV per atom and 14.7 Å³ per atom, and is listed with 12 atoms in its primitive cell. On its own mesh of k-points, that structure's gap is 0.3 eV in r²SCAN (a full calculation, which looks between those k-points, may find it up to 1 eV narrower, or closed).", "The relaxed crystal is itself among the listed phases, one built by analogy.", "No moments survive from a start with parallel spins.", "The band gap is indirect, from Γ to a point near k = (0.45, 0.45, 0). The least direct gap lies at Γ. Here k is in the reciprocal axes of the conventional cell.", "In r²SCAN, a gap as narrow as this crystal's is often half the real one, or less."]}, "run_times": {"relaxation_and_ground_state": ["The learned potential PET-MAD, first guess at the structure, which DFT may not use (6 atoms): 10 s on 4 vCPUs (AMD EPYC).", "r²SCAN single point, 3 runs (6 atoms): from 5 s (100 k-points, spin-polarised) to 5 s (392 k-points) on 4 vCPUs (AMD EPYC), summing to 15 s.", "r²SCAN relaxation (6 atoms, 192 k-points, 6 steps): 6 s on 4 vCPUs (AMD EPYC).", "r²SCAN single point with band energies, 2 runs (6 atoms, 256 k-points): 5 s (bands at 29 k-points) and 7 s (bands at 145 k-points) on 4 vCPUs (AMD EPYC).", "Together these used 2.9 vCPU-minutes."]}}